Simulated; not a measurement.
{"material": "amorphous Si₀.₈Nb₀.₂O₂.₁ on 4H-SiC", "family": "amorphous insulators on GaN and silicon carbide", "design": {"channel": "4H-SiC", "host": "Si", "guest": "Nb", "share": 0.2, "nitrogen": 0}, "what": "one periodic stack of amorphous Si₀.₈Nb₀.₂O₂.₁ and 4H-SiC(0001), with two interfaces", "formula": "Nb6C120H24O75Si144", "method": "Quenched from the melt with the learned potential PET-MAD, and partly relaxed in r²SCAN with the channel's inner planes held. The barriers use this stack's line-up, HSE06 edges for the channel, and dielectric-dependent PBE0 edges for the vibrating glass. The channel is two mirrored halves, whose backs are capped with hydrogen and face each other across a gap.", "check_against_measurements": {"summary": "Barriers for holes were compared with 18 photoemission values from three groups, mostly of simple oxides on GaN. A change of insulator within one group's values was 0.63 eV off, against 1.03 eV for predicting no change, but among the metal oxides alone it was hardly better than predicting no change. Barriers for electrons failed the same check (1.6 eV off, no better than no change), and oxynitrides, the interface's own dipole and the other properties are unchecked.", "properties": {"barrier for holes": {"bar": "missed, with an error in a change of 0.63 eV, where 0.5 was allowed and predicting no change gives 1.03", "least_change_taken_as_resolved": "0.65 eV"}}, "failed": {"barrier for electrons": "an error in a change of 1.63 eV, against a bar of 0.50 and 1.60 for predicting no change"}}, "known_limit": "Against 12 measured cases on GaN and SiC, ten of this method's conduction edges were within about 0.8 eV, as often high as low. MgO's was about 3 eV too low, and that of an oxide of Al and Ti 1.5 eV too high. So a change in the barrier for electrons between insulators was no better than predicting none.", "caveats": ["By our own rule, a cell is partly crystallised if its cations' strongest Bragg peak is over half a perfect crystal's. Glassy ones have 0.15 to 0.4 of it, and some lie between.", "The hybrid's gaps of these glasses can miss those of real films by about 2 eV either way. Silica's is 9.9 eV against a measured 8.9 (Afanas'ev and Stesmans, 2000), and MgO's barriers on GaN are 2.3 eV for holes and 0.1 for electrons, against a measured 1.2 and 2.8 (Supardan and colleagues, 2019)."], "against_photoemission": "This very pair wasn't compared. In the check's SiO₂ on 4H-SiC, the insulator's conduction edge over the channel's valence edge is 0.13 eV above one group's measured value, and the barrier for holes is 0.88 eV above one group's measured value. This design may miss by another amount.", "quench_ps": 13.8, "partly_crystallised": false, "strongest_bragg_peak_of_the_cations": 0.303, "barriers_ev": {"electrons": 1.164, "holes": 3.213}, "r2scan_gap_at_one_k_point_ev": 2.476, "largest_force_left_ev_angstrom": 0.058, "structure_from_learned_potential": {"lattice_angstrom": [[9.228, 5.328, 0.0], [-9.228, 5.328, 0.0], [0.0, 0.0, 44.215]], "sites_fractional": [["Si", 0.0009, 0.5022, 0.6183], ["Si", 0.1669, 0.8307, 0.621], ["Si", 0.0005, 0.0069, 0.621], ["Si", 0.164, 0.3332, 0.6195], ["Si", 0.3299, 0.6642, 0.6174], ["Si", 0.3325, 0.1753, 0.621], ["Si", 0.5043, 0.5003, 0.6173], ["Si", 0.6662, 0.8353, 0.6188], ["Si", 0.4995, 0.9937, 0.6217], ["Si", 0.6658, 0.3292, 0.6196], ["Si", 0.8361, 0.6741, 0.6211], ["Si", 0.8336, 0.1676, 0.6186], ["C", 0.1657, 0.6681, 0.6036], ["C", 0.3343, 0.0031, 0.6092], ["C", 0.1663, 0.1687, 0.6054], ["C", 0.3333, 0.4979, 0.6055], ["C", 0.4981, 0.8314, 0.6048], ["C", 0.5014, 0.3317, 0.6047], ["C", 0.6694, 0.6701, 0.6055], ["C", 0.8334, 0.001, 0.6052], ["C", 0.6644, 0.1622, 0.606], ["C", 0.8318, 0.5019, 0.6069], ["C", 0.0034, 0.8386, 0.6072], ["C", 0.9992, 0.3347, 0.6049], ["Si", 0.1663, 0.6672, 0.562], ["Si", 0.3335, 0.0007, 0.5641], ["Si", 0.1665, 0.1668, 0.5629], ["Si", 0.3329, 0.4992, 0.5626], ["Si", 0.4997, 0.8334, 0.5625], ["Si", 0.5, 0.3324, 0.5625], ["Si", 0.6676, 0.6676, 0.5627], ["Si", 0.8336, 0.0002, 0.5627], ["Si", 0.6657, 0.1652, 0.563], ["Si", 0.8328, 0.5007, 0.5633], ["Si", 0.0009, 0.8345, 0.5636], ["Si", 0.0, 0.3335, 0.5625], ["C", 0.1667, 0.5, 0.5487], ["C", 0.3333, 0.8333, 0.5487], ["C", 0.1667, 1.0, 0.5487], ["C", 0.3333, 0.3333, 0.5487], ["C", 0.5, 0.6667, 0.5487], ["C", 0.5, 0.1667, 0.5487], ["C", 0.6667, 0.5, 0.5487], ["C", 0.8333, 0.8333, 0.5487], ["C", 0.6667, 1.0, 0.5487], ["C", 0.8333, 0.3333, 0.5487], ["C", 0.0, 0.6667, 0.5487], ["C", 0.0, 0.1667, 0.5487], ["Si", 0.1667, 0.5, 0.5059], ["Si", 0.3333, 0.8333, 0.5059], ["Si", 0.1667, 1.0, 0.5059], ["Si", 0.3333, 0.3333, 0.5059], ["Si", 0.5, 0.6667, 0.5059], ["Si", 0.5, 0.1667, 0.5059], ["Si", 0.6667, 0.5, 0.5059], ["Si", 0.8333, 0.8333, 0.5059], ["Si", 0.6667, 1.0, 0.5059], ["Si", 0.8333, 0.3333, 0.5059], ["Si", 0.0, 0.6667, 0.5059], ["Si", 0.0, 0.1667, 0.5059], ["C", 0.1667, 0.6667, 0.4916], ["C", 0.3333, 0.0, 0.4916], ["C", 0.1667, 0.1667, 0.4916], ["C", 0.3333, 0.5, 0.4916], ["C", 0.5, 0.8333, 0.4916], ["C", 0.5, 0.3333, 0.4916], ["C", 0.6667, 0.6667, 0.4916], ["C", 0.8333, 0.0, 0.4916], ["C", 0.6667, 0.1667, 0.4916], ["C", 0.8333, 0.5, 0.4916], ["C", 0.0, 0.8333, 0.4916], ["C", 0.0, 0.3333, 0.4916], ["Si", 0.1667, 0.6667, 0.4489], ["Si", 0.3333, 0.0, 0.4489], ["Si", 0.1667, 0.1667, 0.4489], ["Si", 0.3333, 0.5, 0.4489], ["Si", 0.5, 0.8333, 0.4489], ["Si", 0.5, 0.3333, 0.4489], ["Si", 0.6667, 0.6667, 0.4489], ["Si", 0.8333, 0.0, 0.4489], ["Si", 0.6667, 0.1667, 0.4489], ["Si", 0.8333, 0.5, 0.4489], ["Si", 0.0, 0.8333, 0.4489], ["Si", 0.0, 0.3333, 0.4489], ["C", 1.0, 0.5, 0.4348], ["C", 0.1667, 0.8333, 0.4348], ["C", 0.0, 0.0, 0.4348], ["C", 0.1667, 0.3333, 0.4348], ["C", 0.3333, 0.6667, 0.4348], ["C", 0.3333, 0.1667, 0.4348], ["C", 0.5, 0.5, 0.4348], ["C", 0.6667, 0.8333, 0.4348], ["C", 0.5, 1.0, 0.4348], ["C", 0.6667, 0.3333, 0.4348], ["C", 0.8333, 0.6667, 0.4348], ["C", 0.8333, 0.1667, 0.4348], ["Si", 1.0, 0.5, 0.392], ["Si", 0.1667, 0.8333, 0.392], ["Si", 0.0, 0.0, 0.392], ["Si", 0.1667, 0.3333, 0.392], ["Si", 0.3333, 0.6667, 0.392], ["Si", 0.3333, 0.1667, 0.392], ["Si", 0.5, 0.5, 0.392], ["Si", 0.6667, 0.8333, 0.392], ["Si", 0.5, 1.0, 0.392], ["Si", 0.6667, 0.3333, 0.392], ["Si", 0.8333, 0.6667, 0.392], ["Si", 0.8333, 0.1667, 0.392], ["C", 0.1667, 0.6667, 0.3778], ["C", 0.3333, 0.0, 0.3778], ["C", 0.1667, 0.1667, 0.3778], ["C", 0.3333, 0.5, 0.3778], ["C", 0.5, 0.8333, 0.3778], ["C", 0.5, 0.3333, 0.3778], ["C", 0.6667, 0.6667, 0.3778], ["C", 0.8333, 0.0, 0.3778], ["C", 0.6667, 0.1667, 0.3778], ["C", 0.8333, 0.5, 0.3778], ["C", 0.0, 0.8333, 0.3778], ["C", 0.0, 0.3333, 0.3778], ["H", 0.1667, 0.6667, 0.3536], ["H", 0.3333, 0.0, 0.3536], ["H", 0.1667, 0.1667, 0.3536], ["H", 0.3333, 0.5, 0.3536], ["H", 0.5, 0.8333, 0.3536], ["H", 0.5, 0.3333, 0.3536], ["H", 0.6667, 0.6667, 0.3536], ["H", 0.8333, 0.0, 0.3536], ["H", 0.6667, 0.1667, 0.3536], ["H", 0.8333, 0.5, 0.3536], ["H", 0.0, 0.8333, 0.3536], ["H", 0.0, 0.3333, 0.3536], ["Si", 0.9971, 0.5039, 0.9987], ["Si", 0.1661, 0.8426, 0.9961], ["Si", 0.0011, 0.0068, 0.0009], ["Si", 0.1719, 0.3352, 0.9995], ["Si", 0.3477, 0.671, 0.9962], ["Si", 0.3394, 0.1703, 0.0024], ["Si", 0.499, 0.4985, 0.0005], ["Si", 0.6754, 0.8483, 0.9989], ["Si", 0.5016, 0.0111, 0.9988], ["Si", 0.6702, 0.3412, 0.0031], ["Si", 0.8304, 0.6706, 0.001], ["Si", 0.8368, 0.1733, 0.0019], ["C", 0.1723, 0.6726, 0.009], ["C", 0.3327, 0.0005, 0.0143], ["C", 0.1704, 0.1693, 0.0146], ["C", 0.335, 0.5033, 0.014], ["C", 0.5046, 0.8426, 0.0119], ["C", 0.5032, 0.3373, 0.0164], ["C", 0.6639, 0.6729, 0.0133], ["C", 0.837, 0.007, 0.016], ["C", 0.6692, 0.1724, 0.0149], ["C", 0.8357, 0.5069, 0.0155], ["C", 0.0003, 0.8374, 0.0134], ["C", 0.0052, 0.3404, 0.0134], ["Si", 0.1683, 0.6681, 0.055], ["Si", 0.3327, 0.9991, 0.0568], ["Si", 0.1672, 0.167, 0.0572], ["Si", 0.3334, 0.5009, 0.0566], ["Si", 0.5006, 0.8349, 0.0559], ["Si", 0.5004, 0.3341, 0.0581], ["Si", 0.6658, 0.6681, 0.0566], ["Si", 0.8336, 0.0006, 0.0577], ["Si", 0.6667, 0.1669, 0.0573], ["Si", 0.8339, 0.5012, 0.0576], ["Si", 0.0006, 0.8342, 0.0565], ["Si", 0.0014, 0.335, 0.0566], ["C", 0.1667, 0.5, 0.0711], ["C", 0.3333, 0.8333, 0.0711], ["C", 0.1667, 1.0, 0.0711], ["C", 0.3333, 0.3333, 0.0711], ["C", 0.5, 0.6667, 0.0711], ["C", 0.5, 0.1667, 0.0711], ["C", 0.6667, 0.5, 0.0711], ["C", 0.8333, 0.8333, 0.0711], ["C", 0.6667, 1.0, 0.0711], ["C", 0.8333, 0.3333, 0.0711], ["C", 0.0, 0.6667, 0.0711], ["C", 0.0, 0.1667, 0.0711], ["Si", 0.1667, 0.5, 0.1139], ["Si", 0.3333, 0.8333, 0.1139], ["Si", 0.1667, 1.0, 0.1139], ["Si", 0.3333, 0.3333, 0.1139], ["Si", 0.5, 0.6667, 0.1139], ["Si", 0.5, 0.1667, 0.1139], ["Si", 0.6667, 0.5, 0.1139], ["Si", 0.8333, 0.8333, 0.1139], ["Si", 0.6667, 1.0, 0.1139], ["Si", 0.8333, 0.3333, 0.1139], ["Si", 0.0, 0.6667, 0.1139], ["Si", 0.0, 0.1667, 0.1139], ["C", 0.1667, 0.6667, 0.1282], ["C", 0.3333, 0.0, 0.1282], ["C", 0.1667, 0.1667, 0.1282], ["C", 0.3333, 0.5, 0.1282], ["C", 0.5, 0.8333, 0.1282], ["C", 0.5, 0.3333, 0.1282], ["C", 0.6667, 0.6667, 0.1282], ["C", 0.8333, 0.0, 0.1282], ["C", 0.6667, 0.1667, 0.1282], ["C", 0.8333, 0.5, 0.1282], ["C", 0.0, 0.8333, 0.1282], ["C", 0.0, 0.3333, 0.1282], ["Si", 0.1667, 0.6667, 0.1709], ["Si", 0.3333, 0.0, 0.1709], ["Si", 0.1667, 0.1667, 0.1709], ["Si", 0.3333, 0.5, 0.1709], ["Si", 0.5, 0.8333, 0.1709], ["Si", 0.5, 0.3333, 0.1709], ["Si", 0.6667, 0.6667, 0.1709], ["Si", 0.8333, 0.0, 0.1709], ["Si", 0.6667, 0.1667, 0.1709], ["Si", 0.8333, 0.5, 0.1709], ["Si", 0.0, 0.8333, 0.1709], ["Si", 0.0, 0.3333, 0.1709], ["C", 1.0, 0.5, 0.185], ["C", 0.1667, 0.8333, 0.185], ["C", 0.0, 0.0, 0.185], ["C", 0.1667, 0.3333, 0.185], ["C", 0.3333, 0.6667, 0.185], ["C", 0.3333, 0.1667, 0.185], ["C", 0.5, 0.5, 0.185], ["C", 0.6667, 0.8333, 0.185], ["C", 0.5, 1.0, 0.185], ["C", 0.6667, 0.3333, 0.185], ["C", 0.8333, 0.6667, 0.185], ["C", 0.8333, 0.1667, 0.185], ["Si", 1.0, 0.5, 0.2278], ["Si", 0.1667, 0.8333, 0.2278], ["Si", 0.0, 0.0, 0.2278], ["Si", 0.1667, 0.3333, 0.2278], ["Si", 0.3333, 0.6667, 0.2278], ["Si", 0.3333, 0.1667, 0.2278], ["Si", 0.5, 0.5, 0.2278], ["Si", 0.6667, 0.8333, 0.2278], ["Si", 0.5, 1.0, 0.2278], ["Si", 0.6667, 0.3333, 0.2278], ["Si", 0.8333, 0.6667, 0.2278], ["Si", 0.8333, 0.1667, 0.2278], ["C", 0.1667, 0.6667, 0.242], ["C", 0.3333, 0.0, 0.242], ["C", 0.1667, 0.1667, 0.242], ["C", 0.3333, 0.5, 0.242], ["C", 0.5, 0.8333, 0.242], ["C", 0.5, 0.3333, 0.242], ["C", 0.6667, 0.6667, 0.242], ["C", 0.8333, 0.0, 0.242], ["C", 0.6667, 0.1667, 0.242], ["C", 0.8333, 0.5, 0.242], ["C", 0.0, 0.8333, 0.242], ["C", 0.0, 0.3333, 0.242], ["H", 0.1667, 0.6667, 0.2662], ["H", 0.3333, 0.0, 0.2662], ["H", 0.1667, 0.1667, 0.2662], ["H", 0.3333, 0.5, 0.2662], ["H", 0.5, 0.8333, 0.2662], ["H", 0.5, 0.3333, 0.2662], ["H", 0.6667, 0.6667, 0.2662], ["H", 0.8333, 0.0, 0.2662], ["H", 0.6667, 0.1667, 0.2662], ["H", 0.8333, 0.5, 0.2662], ["H", 0.0, 0.8333, 0.2662], ["H", 0.0, 0.3333, 0.2662], ["Si", 0.1048, 0.425, 0.7931], ["O", 0.8471, 0.7043, 0.6573], ["O", 0.0913, 0.9054, 0.8747], ["O", 0.9982, 0.0388, 0.6572], ["O", 0.7908, 0.5405, 0.914], ["Si", 0.6825, 0.1098, 0.731], ["O", 0.4757, 0.7895, 0.9082], ["O", 0.1562, 0.8689, 0.9597], ["O", 0.0105, 0.5722, 0.8476], ["Si", 0.42, 0.3611, 0.6778], ["O", 0.3662, 0.4956, 0.9143], ["O", 0.9657, 0.0682, 0.7171], ["O", 0.8187, 0.1389, 0.7519], ["O", 0.9818, 0.3601, 0.9196], ["Si", 0.8085, 0.6623, 0.6927], ["O", 0.2986, 0.9052, 0.9061], ["O", 0.7316, 0.8598, 0.7511], ["O", 0.1155, 0.8609, 0.8171], ["O", 0.798, 0.5072, 0.6957], ["O", 0.4755, 0.7442, 0.7002], ["O", 0.9711, 0.0339, 0.7774], ["O", 0.5014, 0.9643, 0.6587], ["O", 0.6614, 0.3058, 0.656], ["Si", 0.6707, 0.3444, 0.6917], ["O", 0.7444, 0.5189, 0.8211], ["O", 0.8411, 0.1683, 0.9648], ["O", 0.5002, 0.9664, 0.8639], ["O", 0.5155, 0.3248, 0.7006], ["Si", 0.7829, 0.678, 0.8076], ["Si", 0.167, 0.6522, 0.6698], ["Si", 0.2143, 0.9417, 0.7882], ["Si", 0.5278, 0.1958, 0.9452], ["O", 0.6638, 0.2107, 0.922], ["Si", 0.4727, 0.6609, 0.9282], ["O", 0.2764, 0.6961, 0.8683], ["Si", 0.6361, 0.0696, 0.8427], ["O", 0.4822, 0.4674, 0.9642], ["O", 0.1404, 0.4713, 0.7581], ["Nb", 0.9346, 0.2441, 0.8847], ["O", 0.3966, 0.6704, 0.9605], ["Nb", 0.3376, 0.3272, 0.9354], ["O", 0.1678, 0.7996, 0.6579], ["Nb", 0.8266, 0.3937, 0.929], ["O", 0.9865, 0.0219, 0.9642], ["O", 0.1486, 0.3242, 0.6568], ["Nb", 0.828, 0.4114, 0.8341], ["O", 0.3078, 0.6557, 0.654], ["Si", 0.7827, 0.6761, 0.9299], ["O", 0.4993, 0.5957, 0.7472], ["Si", 0.5899, 0.7335, 0.769], ["Si", 0.0329, 0.9061, 0.8418], ["O", 0.1694, 0.6284, 0.7055], ["O", 0.5417, 0.0381, 0.7522], ["O", 0.208, 0.5563, 0.8158], ["O", 0.0663, 0.0704, 0.8335], ["Si", 0.0649, 0.4959, 0.7285], ["Si", 0.5022, 0.9447, 0.7833], ["O", 0.33, 0.2127, 0.6576], ["Si", 0.8539, 0.0362, 0.9485], ["O", 0.8447, 0.1757, 0.656], ["O", 0.0206, 0.5168, 0.6551], ["Nb", 0.1347, 0.932, 0.9178], ["Si", 0.9781, 0.7152, 0.7488], ["O", 0.6569, 0.6507, 0.7003], ["O", 0.6796, 0.0079, 0.7033], ["O", 0.9682, 0.559, 0.744], ["O", 0.3635, 0.9475, 0.7956], ["O", 0.1386, 0.8463, 0.7579], ["O", 0.3685, 0.1807, 0.9657], ["O", 0.8852, 0.0793, 0.9131], ["O", 0.6621, 0.3378, 0.9655], ["O", 0.8704, 0.6976, 0.7764], ["O", 0.8346, 0.3532, 0.8776], ["O", 0.9259, 0.8243, 0.9199], ["O", 0.4752, 0.2768, 0.9198], ["O", 0.142, 0.2971, 0.7983], ["O", 0.5157, 0.4897, 0.6536], ["O", 0.6528, 0.2273, 0.8346], ["O", 0.793, 0.1071, 0.8568], ["O", 0.191, 0.3225, 0.963], ["Si", 0.1071, 0.1331, 0.7991], ["O", 0.9351, 0.3762, 0.8035], ["O", 0.6628, 0.8445, 0.6557], ["Si", 0.4956, 0.6089, 0.7111], ["O", 0.8103, 0.6591, 0.9651], ["O", 0.8632, 0.7924, 0.8347], ["O", 0.624, 0.0007, 0.8095], ["Nb", 0.9901, 0.19, 0.6824], ["Si", 0.8737, 0.0213, 0.7488], ["O", 0.2353, 0.1047, 0.7866], ["O", 0.7075, 0.8897, 0.962], ["O", 0.9305, 0.7618, 0.7175], ["Si", 0.573, 0.8864, 0.6794], ["O", 0.1913, 0.1262, 0.9182], ["O", 0.3657, 0.4497, 0.6993], ["O", 0.4745, 0.7857, 0.7757], ["O", 0.5029, 0.0442, 0.9623], ["O", 0.7052, 0.2531, 0.7151], ["Si", 0.1561, 0.5594, 0.8504], ["O", 0.6341, 0.6781, 0.9238], ["Si", 0.3863, 0.8424, 0.8872], ["O", 0.102, 0.3917, 0.8639], ["O", 0.9549, 0.4929, 0.9628], ["O", 0.6383, 0.6827, 0.7991], ["O", 0.0045, 0.3482, 0.7078]]}, "structure_after_r2scan": {"lattice_angstrom": [[9.228, 5.328, 0.0], [-9.228, 5.328, 0.0], [0.0, 0.0, 44.215]], "sites_fractional": [["Si", 0.9991, 0.4995, 0.6185], ["Si", 0.1653, 0.8281, 0.6213], ["Si", 0.9986, 0.0034, 0.6207], ["Si", 0.1624, 0.3302, 0.6196], ["Si", 0.3284, 0.6618, 0.6176], ["Si", 0.3308, 0.1724, 0.6208], ["Si", 0.5029, 0.4976, 0.6176], ["Si", 0.6641, 0.8326, 0.6188], ["Si", 0.4978, 0.9916, 0.6217], ["Si", 0.6633, 0.3261, 0.6199], ["Si", 0.8341, 0.671, 0.6211], ["Si", 0.8319, 0.1651, 0.6185], ["C", 0.1643, 0.6656, 0.6037], ["C", 0.3327, 0.0008, 0.6092], ["C", 0.1647, 0.166, 0.6052], ["C", 0.3323, 0.4961, 0.6058], ["C", 0.4963, 0.8291, 0.6049], ["C", 0.5, 0.3296, 0.6047], ["C", 0.6677, 0.6677, 0.6056], ["C", 0.8315, 0.9984, 0.6052], ["C", 0.663, 0.1604, 0.606], ["C", 0.8299, 0.4991, 0.6072], ["C", 0.0018, 0.8357, 0.6072], ["C", 0.9979, 0.3326, 0.605], ["Si", 0.1661, 0.6668, 0.5622], ["Si", 0.3333, 0.0003, 0.5641], ["Si", 0.1662, 0.1664, 0.5629], ["Si", 0.3327, 0.4988, 0.5628], ["Si", 0.4994, 0.8329, 0.5626], ["Si", 0.4998, 0.332, 0.5626], ["Si", 0.6673, 0.6671, 0.5628], ["Si", 0.8332, 0.9997, 0.5628], ["Si", 0.6655, 0.1649, 0.5631], ["Si", 0.8324, 0.5, 0.5635], ["Si", 0.0007, 0.834, 0.5637], ["Si", 0.9998, 0.3331, 0.5626], ["C", 0.1667, 0.5, 0.5487], ["C", 0.3333, 0.8333, 0.5487], ["C", 0.1667, 1.0, 0.5487], ["C", 0.3333, 0.3333, 0.5487], ["C", 0.5, 0.6667, 0.5487], ["C", 0.5, 0.1667, 0.5487], ["C", 0.6667, 0.5, 0.5487], ["C", 0.8333, 0.8333, 0.5487], ["C", 0.6667, 1.0, 0.5487], ["C", 0.8333, 0.3333, 0.5487], ["C", 0.0, 0.6667, 0.5487], ["C", 0.0, 0.1667, 0.5487], ["Si", 0.1667, 0.5, 0.5059], ["Si", 0.3333, 0.8333, 0.5059], ["Si", 0.1667, 1.0, 0.5059], ["Si", 0.3333, 0.3333, 0.5059], ["Si", 0.5, 0.6667, 0.5059], ["Si", 0.5, 0.1667, 0.5059], ["Si", 0.6667, 0.5, 0.5059], ["Si", 0.8333, 0.8333, 0.5059], ["Si", 0.6667, 1.0, 0.5059], ["Si", 0.8333, 0.3333, 0.5059], ["Si", 0.0, 0.6667, 0.5059], ["Si", 0.0, 0.1667, 0.5059], ["C", 0.1667, 0.6667, 0.4916], ["C", 0.3333, 0.0, 0.4916], ["C", 0.1667, 0.1667, 0.4916], ["C", 0.3333, 0.5, 0.4916], ["C", 0.5, 0.8333, 0.4916], ["C", 0.5, 0.3333, 0.4916], ["C", 0.6667, 0.6667, 0.4916], ["C", 0.8333, 0.0, 0.4916], ["C", 0.6667, 0.1667, 0.4916], ["C", 0.8333, 0.5, 0.4916], ["C", 0.0, 0.8333, 0.4916], ["C", 0.0, 0.3333, 0.4916], ["Si", 0.1667, 0.6667, 0.4489], ["Si", 0.3333, 0.0, 0.4489], ["Si", 0.1667, 0.1667, 0.4489], ["Si", 0.3333, 0.5, 0.4489], ["Si", 0.5, 0.8333, 0.4489], ["Si", 0.5, 0.3333, 0.4489], ["Si", 0.6667, 0.6667, 0.4489], ["Si", 0.8333, 0.0, 0.4489], ["Si", 0.6667, 0.1667, 0.4489], ["Si", 0.8333, 0.5, 0.4489], ["Si", 0.0, 0.8333, 0.4489], ["Si", 0.0, 0.3333, 0.4489], ["C", 1.0, 0.5, 0.4348], ["C", 0.1667, 0.8333, 0.4348], ["C", 0.0, 0.0, 0.4348], ["C", 0.1667, 0.3333, 0.4348], ["C", 0.3333, 0.6667, 0.4348], ["C", 0.3333, 0.1667, 0.4348], ["C", 0.5, 0.5, 0.4348], ["C", 0.6667, 0.8333, 0.4348], ["C", 0.5, 1.0, 0.4348], ["C", 0.6667, 0.3333, 0.4348], ["C", 0.8333, 0.6667, 0.4348], ["C", 0.8333, 0.1667, 0.4348], ["Si", 1.0, 0.5, 0.392], ["Si", 0.1667, 0.8333, 0.392], ["Si", 0.0, 0.0, 0.392], ["Si", 0.1667, 0.3333, 0.392], ["Si", 0.3333, 0.6667, 0.392], ["Si", 0.3333, 0.1667, 0.392], ["Si", 0.5, 0.5, 0.392], ["Si", 0.6667, 0.8333, 0.392], ["Si", 0.5, 1.0, 0.392], ["Si", 0.6667, 0.3333, 0.392], ["Si", 0.8333, 0.6667, 0.392], ["Si", 0.8333, 0.1667, 0.392], ["C", 0.1667, 0.6667, 0.3778], ["C", 0.3333, 0.0, 0.3778], ["C", 0.1667, 0.1667, 0.3778], ["C", 0.3333, 0.5, 0.3778], ["C", 0.5, 0.8333, 0.3778], ["C", 0.5, 0.3333, 0.3778], ["C", 0.6667, 0.6667, 0.3778], ["C", 0.8333, 0.0, 0.3778], ["C", 0.6667, 0.1667, 0.3778], ["C", 0.8333, 0.5, 0.3778], ["C", 0.0, 0.8333, 0.3778], ["C", 0.0, 0.3333, 0.3778], ["H", 0.1667, 0.6667, 0.3536], ["H", 0.3333, 0.0, 0.3536], ["H", 0.1667, 0.1667, 0.3536], ["H", 0.3333, 0.5, 0.3536], ["H", 0.5, 0.8333, 0.3536], ["H", 0.5, 0.3333, 0.3536], ["H", 0.6667, 0.6667, 0.3536], ["H", 0.8333, 0.0, 0.3536], ["H", 0.6667, 0.1667, 0.3536], ["H", 0.8333, 0.5, 0.3536], ["H", 0.0, 0.8333, 0.3536], ["H", 0.0, 0.3333, 0.3536], ["Si", 0.996, 0.4999, 0.9987], ["Si", 0.1653, 0.8391, 0.9963], ["Si", 0.9993, 0.0027, 0.0011], ["Si", 0.1707, 0.331, 0.9996], ["Si", 0.3467, 0.6667, 0.9963], ["Si", 0.3382, 0.1669, 0.0028], ["Si", 0.4982, 0.4947, 0.0005], ["Si", 0.6732, 0.8431, 0.9993], ["Si", 0.4997, 0.0062, 0.9992], ["Si", 0.6688, 0.3367, 0.0032], ["Si", 0.8295, 0.6665, 0.0011], ["Si", 0.835, 0.1689, 0.0021], ["C", 0.1716, 0.6692, 0.0087], ["C", 0.3314, 0.9972, 0.0145], ["C", 0.1689, 0.1656, 0.0148], ["C", 0.3341, 0.4998, 0.014], ["C", 0.5029, 0.8384, 0.0121], ["C", 0.5026, 0.3344, 0.0165], ["C", 0.6633, 0.6692, 0.0134], ["C", 0.8353, 0.0033, 0.0161], ["C", 0.668, 0.1685, 0.015], ["C", 0.8347, 0.5033, 0.0154], ["C", 0.999, 0.8338, 0.0133], ["C", 0.004, 0.3367, 0.0133], ["Si", 0.1681, 0.6674, 0.055], ["Si", 0.3323, 0.9985, 0.0568], ["Si", 0.1668, 0.1662, 0.0572], ["Si", 0.3332, 0.5001, 0.0566], ["Si", 0.5002, 0.8341, 0.0559], ["Si", 0.5005, 0.3338, 0.058], ["Si", 0.6654, 0.6672, 0.0565], ["Si", 0.8333, 0.0, 0.0577], ["Si", 0.6664, 0.1663, 0.0573], ["Si", 0.8336, 0.5005, 0.0574], ["Si", 0.0003, 0.8335, 0.0564], ["Si", 0.0013, 0.3343, 0.0565], ["C", 0.1667, 0.5, 0.0711], ["C", 0.3333, 0.8333, 0.0711], ["C", 0.1667, 1.0, 0.0711], ["C", 0.3333, 0.3333, 0.0711], ["C", 0.5, 0.6667, 0.0711], ["C", 0.5, 0.1667, 0.0711], ["C", 0.6667, 0.5, 0.0711], ["C", 0.8333, 0.8333, 0.0711], ["C", 0.6667, 1.0, 0.0711], ["C", 0.8333, 0.3333, 0.0711], ["C", 0.0, 0.6667, 0.0711], ["C", 0.0, 0.1667, 0.0711], ["Si", 0.1667, 0.5, 0.1139], ["Si", 0.3333, 0.8333, 0.1139], ["Si", 0.1667, 1.0, 0.1139], ["Si", 0.3333, 0.3333, 0.1139], ["Si", 0.5, 0.6667, 0.1139], ["Si", 0.5, 0.1667, 0.1139], ["Si", 0.6667, 0.5, 0.1139], ["Si", 0.8333, 0.8333, 0.1139], ["Si", 0.6667, 1.0, 0.1139], ["Si", 0.8333, 0.3333, 0.1139], ["Si", 0.0, 0.6667, 0.1139], ["Si", 0.0, 0.1667, 0.1139], ["C", 0.1667, 0.6667, 0.1282], ["C", 0.3333, 0.0, 0.1282], ["C", 0.1667, 0.1667, 0.1282], ["C", 0.3333, 0.5, 0.1282], ["C", 0.5, 0.8333, 0.1282], ["C", 0.5, 0.3333, 0.1282], ["C", 0.6667, 0.6667, 0.1282], ["C", 0.8333, 0.0, 0.1282], ["C", 0.6667, 0.1667, 0.1282], ["C", 0.8333, 0.5, 0.1282], ["C", 0.0, 0.8333, 0.1282], ["C", 0.0, 0.3333, 0.1282], ["Si", 0.1667, 0.6667, 0.1709], ["Si", 0.3333, 0.0, 0.1709], ["Si", 0.1667, 0.1667, 0.1709], ["Si", 0.3333, 0.5, 0.1709], ["Si", 0.5, 0.8333, 0.1709], ["Si", 0.5, 0.3333, 0.1709], ["Si", 0.6667, 0.6667, 0.1709], ["Si", 0.8333, 0.0, 0.1709], ["Si", 0.6667, 0.1667, 0.1709], ["Si", 0.8333, 0.5, 0.1709], ["Si", 0.0, 0.8333, 0.1709], ["Si", 0.0, 0.3333, 0.1709], ["C", 1.0, 0.5, 0.185], ["C", 0.1667, 0.8333, 0.185], ["C", 0.0, 0.0, 0.185], ["C", 0.1667, 0.3333, 0.185], ["C", 0.3333, 0.6667, 0.185], ["C", 0.3333, 0.1667, 0.185], ["C", 0.5, 0.5, 0.185], ["C", 0.6667, 0.8333, 0.185], ["C", 0.5, 1.0, 0.185], ["C", 0.6667, 0.3333, 0.185], ["C", 0.8333, 0.6667, 0.185], ["C", 0.8333, 0.1667, 0.185], ["Si", 1.0, 0.5, 0.2278], ["Si", 0.1667, 0.8333, 0.2278], ["Si", 0.0, 0.0, 0.2278], ["Si", 0.1667, 0.3333, 0.2278], ["Si", 0.3333, 0.6667, 0.2278], ["Si", 0.3333, 0.1667, 0.2278], ["Si", 0.5, 0.5, 0.2278], ["Si", 0.6667, 0.8333, 0.2278], ["Si", 0.5, 1.0, 0.2278], ["Si", 0.6667, 0.3333, 0.2278], ["Si", 0.8333, 0.6667, 0.2278], ["Si", 0.8333, 0.1667, 0.2278], ["C", 0.1667, 0.6667, 0.242], ["C", 0.3333, 0.0, 0.242], ["C", 0.1667, 0.1667, 0.242], ["C", 0.3333, 0.5, 0.242], ["C", 0.5, 0.8333, 0.242], ["C", 0.5, 0.3333, 0.242], ["C", 0.6667, 0.6667, 0.242], ["C", 0.8333, 0.0, 0.242], ["C", 0.6667, 0.1667, 0.242], ["C", 0.8333, 0.5, 0.242], ["C", 0.0, 0.8333, 0.242], ["C", 0.0, 0.3333, 0.242], ["H", 0.1667, 0.6667, 0.2662], ["H", 0.3333, 0.0, 0.2662], ["H", 0.1667, 0.1667, 0.2662], ["H", 0.3333, 0.5, 0.2662], ["H", 0.5, 0.8333, 0.2662], ["H", 0.5, 0.3333, 0.2662], ["H", 0.6667, 0.6667, 0.2662], ["H", 0.8333, 0.0, 0.2662], ["H", 0.6667, 0.1667, 0.2662], ["H", 0.8333, 0.5, 0.2662], ["H", 0.0, 0.8333, 0.2662], ["H", 0.0, 0.3333, 0.2662], ["Si", 0.1009, 0.4125, 0.7927], ["O", 0.8454, 0.6994, 0.6575], ["O", 0.0887, 0.9018, 0.8744], ["O", 0.9955, 0.0324, 0.6571], ["O", 0.7909, 0.5279, 0.9142], ["Si", 0.6772, 0.1026, 0.7312], ["O", 0.4745, 0.7777, 0.9083], ["O", 0.157, 0.8656, 0.9597], ["O", 0.0081, 0.5548, 0.8482], ["Si", 0.4159, 0.3566, 0.6776], ["O", 0.3653, 0.4859, 0.9145], ["O", 0.9568, 0.0572, 0.7164], ["O", 0.8134, 0.1301, 0.752], ["O", 0.9784, 0.3436, 0.9196], ["Si", 0.8041, 0.6558, 0.6926], ["O", 0.293, 0.8878, 0.9053], ["O", 0.7221, 0.8504, 0.7509], ["O", 0.1092, 0.847, 0.8172], ["O", 0.7892, 0.4989, 0.6957], ["O", 0.4725, 0.7417, 0.7006], ["O", 0.9638, 0.0185, 0.7763], ["O", 0.4981, 0.9608, 0.6587], ["O", 0.6533, 0.2971, 0.6564], ["Si", 0.6622, 0.336, 0.692], ["O", 0.7424, 0.5062, 0.8211], ["O", 0.8365, 0.1602, 0.9649], ["O", 0.4987, 0.9518, 0.8639], ["O", 0.5078, 0.3185, 0.7011], ["Si", 0.7778, 0.6644, 0.8077], ["Si", 0.1642, 0.6487, 0.67], ["Si", 0.2083, 0.9266, 0.7882], ["Si", 0.5266, 0.1876, 0.9454], ["O", 0.6612, 0.2005, 0.9221], ["Si", 0.4727, 0.6505, 0.9286], ["O", 0.2758, 0.6795, 0.8683], ["Si", 0.6337, 0.0568, 0.8426], ["O", 0.4815, 0.4618, 0.9642], ["O", 0.1372, 0.4672, 0.758], ["Nb", 0.9319, 0.2275, 0.8845], ["O", 0.3973, 0.6635, 0.9607], ["Nb", 0.3355, 0.3177, 0.9359], ["O", 0.1655, 0.7961, 0.6581], ["Nb", 0.8265, 0.3806, 0.9294], ["O", 0.982, 0.0152, 0.9644], ["O", 0.1452, 0.3191, 0.6569], ["Nb", 0.8255, 0.3975, 0.8342], ["O", 0.3055, 0.6529, 0.6544], ["Si", 0.7826, 0.664, 0.9299], ["O", 0.4935, 0.5862, 0.7468], ["Si", 0.5835, 0.7217, 0.7691], ["Si", 0.0272, 0.8948, 0.8415], ["O", 0.1642, 0.6224, 0.7057], ["O", 0.5367, 0.0249, 0.7523], ["O", 0.2053, 0.5395, 0.816], ["O", 0.058, 0.0572, 0.8322], ["Si", 0.0597, 0.4872, 0.7283], ["Si", 0.4967, 0.932, 0.7835], ["O", 0.3274, 0.2089, 0.6573], ["Si", 0.8483, 0.0269, 0.9488], ["O", 0.8408, 0.1702, 0.656], ["O", 0.0183, 0.5134, 0.6553], ["Nb", 0.1343, 0.9219, 0.9174], ["Si", 0.9718, 0.7025, 0.7488], ["O", 0.6542, 0.6486, 0.7002], ["O", 0.6759, 0.0044, 0.703], ["O", 0.958, 0.5448, 0.7437], ["O", 0.3588, 0.9358, 0.7959], ["O", 0.1341, 0.8287, 0.7582], ["O", 0.3675, 0.1769, 0.9662], ["O", 0.8752, 0.0635, 0.9132], ["O", 0.6612, 0.3295, 0.9655], ["O", 0.8655, 0.6868, 0.7764], ["O", 0.8337, 0.3369, 0.8775], ["O", 0.9264, 0.8111, 0.9197], ["O", 0.4716, 0.2651, 0.9199], ["O", 0.1363, 0.2827, 0.7962], ["O", 0.5159, 0.4852, 0.6538], ["O", 0.6494, 0.2144, 0.8352], ["O", 0.7913, 0.0936, 0.8562], ["O", 0.1901, 0.3155, 0.9632], ["Si", 0.1, 0.1184, 0.7978], ["O", 0.9318, 0.3623, 0.8036], ["O", 0.6589, 0.8402, 0.6557], ["Si", 0.4921, 0.6051, 0.7107], ["O", 0.8087, 0.6504, 0.9652], ["O", 0.8572, 0.7787, 0.8349], ["O", 0.6209, 0.99, 0.8092], ["Nb", 0.9858, 0.1819, 0.6818], ["Si", 0.8659, 0.0106, 0.7482], ["O", 0.2278, 0.0885, 0.7859], ["O", 0.7031, 0.8807, 0.9623], ["O", 0.9262, 0.7525, 0.7177], ["Si", 0.569, 0.8823, 0.6792], ["O", 0.1887, 0.1155, 0.9189], ["O", 0.3621, 0.447, 0.6985], ["O", 0.4671, 0.7717, 0.7767], ["O", 0.4988, 0.0364, 0.9627], ["O", 0.6948, 0.2458, 0.7162], ["Si", 0.1541, 0.542, 0.8506], ["O", 0.6346, 0.6676, 0.9238], ["Si", 0.384, 0.8269, 0.8869], ["O", 0.1022, 0.3765, 0.8642], ["O", 0.9552, 0.4845, 0.9627], ["O", 0.6332, 0.669, 0.7987], ["O", 0.9994, 0.3391, 0.7081]]}, "definitions": "The barrier for holes is the channel's valence edge less the insulator's, and that for electrons is the insulator's conduction edge less the channel's. By our own rule, the glass's valence edge passes over one filled level for every 20 anions, which in oxides usually puts it 0.2 to 0.7 eV under the highest, and with nitrogen can put it further. Its conduction edge passes over up to as many empty levels that are spread over fewer than ten atoms.", "run_times": ["r²SCAN and HSE06 on the channel's crystal (8 atoms): 8 s on 16 vCPUs (Intel Xeon).", "melt, quench and vibrations of the glass with PET-MAD, 6 runs (124 atoms): 2,899 to 3,081 s each on 4 vCPUs (AMD EPYC).", "r²SCAN relaxation of the glass in the DFT code, 6 runs (124 atoms): 140 to 520 s each on 16 vCPUs (AMD EPYC, Intel Xeon).", "levels of the glass in the DFT code, once with HSE06 and twice with dielectric-dependent PBE0, 6 runs (124 atoms): 265 to 949 s each on 16 vCPUs (AMD EPYC, Intel Xeon).", "melt and quench of the insulator on the channel with PET-MAD, 10 runs (273 atoms): 760 to 2,359 s each on 16 vCPUs (AMD EPYC, Intel Xeon).", "r²SCAN relaxation of the stack in the DFT code, 10 runs (369 atoms): 163 to 709 s each on 16 vCPUs (AMD EPYC, Intel Xeon)."]}